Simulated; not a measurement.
{"formula": "Tc3Ru", "space_group": "P6_3/mmc", "property": "electric field gradients and quadrupole couplings", "method": {"name": "r²SCAN", "program": "dft", "known_error": "In our tests on 74 crystals, 83 quadrupole couplings of various elements lay typically 10% from the measured ones, and within 25% four times in five, though small ones can be far off."}, "notes": ["The gradients are for atoms at rest. Vzz is the tensor's principal value of largest size. A coupling is the size of eQVzz/h, for the isotope's tabulated quadrupole moment Q (Stone, IAEA, INDC(NDS)-0833, 2021)."], "caution": "Some of these results are doubtful; see the notes after them.", "values": {"sites": {"Tc": {"Vzz_1e21_V_per_m2": -2.57, "asymmetry": 0.59, "isotope": "99Tc", "quadrupole_coupling_size_MHz": 8.01, "highest_NQR_line_MHz": 1.3}, "Ru": {"Vzz_1e21_V_per_m2": -0.59, "asymmetry": 0.0, "Vzz_axis": "along c", "isotope": "101Ru", "quadrupole_coupling_size_MHz": 6.62, "highest_NQR_line_MHz": 1.99}}}, "structure": {"cell": {"a": 5.467, "c": 4.33}, "sites": [["Tc", "6h", 0.8353, 0.6706, 0.25], ["Ru", "2c", "1/3", "2/3", 0.25]], "relaxed_in": "r²SCAN", "starting_structure": "a calculated one from the Materials Project"}, "ground_state": {"method": "r²SCAN", "program": "dft", "energy_above_hull_meV_per_atom": 0, "magnetic_order": "none"}, "notes_on_the_results": {"notes": ["By Löwdin's projections, Ru's d orbitals hold 7.25 electrons, and dxy + dx²−y² − (dxz + dyz)/2 − dz² is +0.03, with z along the axis of Vzz. These counts move charge from anions to cations, so they compare only between sites with like neighbours, and to about 0.03 electron. A positive imbalance makes Vzz more positive, but uneven p orbitals, which aren't counted, often outweigh it.", "At Tc, a coarser mesh of k-points may change the gradient by up to a quarter, or by 0.04 × 10²¹ V/m² where it is small."]}, "run_times": {"this_property": ["r²SCAN single point with electric field gradients (8 atoms, 4,275 k-points): 11 s on 16 vCPUs (AMD EPYC).", "r²SCAN single point with electric field gradients (8 atoms, 2,160 k-points): 15 s on 4 vCPUs (AMD EPYC).", "r²SCAN single point (8 atoms, 972 k-points): 11 s on 4 vCPUs (AMD EPYC).", "Together these used 4.7 vCPU-minutes."]}}